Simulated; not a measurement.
{"series": "Ions by the loss of Cl from MoF3Clₙ, in the gas", "what_changes": "the number of Cl ligands, n", "about": "These values are gathered from the members' own records, and the series may have further members that aren't given here. A pair of members is compared in the methods that have both. The methods disagree on it if two put it in opposite orders, each by more than any stated margin, and it's otherwise too close to tell if one is within that margin. Signs are counted likewise. A percentage is null where the mean size is within the margin. Agreement between methods doesn't show that they're right.", "quantities": [{"quantity": "the threshold at 0 K of dissociative attachment, with the electron on what is lost, in eV", "methods_and_checks": ["A threshold is the least energy that an electron has to bring for the parts at rest, with no barrier or resonance calculated, and a negative one means that the step gives out energy. Single points in PySCF, in a triple-zeta basis with diffuse functions (quadruple zeta for CCSD(T)), on ωB97X-D3(BJ) structures, with a shared spin–orbit shift and, unless the value is vertical, zero-point energy. A member may never have been made. Each ion has the lowest form that any start reached. Other isomers weren't searched for, and may lie lower. Thresholds of attachment aren't checked against measurements."], "members": [{"member": "e⁻ + MoF3Cl → MoF3 + Cl⁻", "ωB97M-V": -0.33, "PBE0-D3(BJ)": -0.2, "r²SCAN-D4": -0.05, "B2GP-PLYP-D3(BJ)": -0.21, "CCSD(T)": -0.31}, {"member": "e⁻ + MoF3Cl2 → MoF3Cl + Cl⁻", "ωB97M-V": -1.26, "PBE0-D3(BJ)": -1.08, "r²SCAN-D4": -0.79, "B2GP-PLYP-D3(BJ)": -1.0, "CCSD(T)": -1.08}, {"member": "e⁻ + MoF3Cl3 → MoF3Cl2 + Cl⁻", "note": "CCSD(T) is unsure, since its triples move it by 0.69 eV for this value.", "ωB97M-V": -2.26, "PBE0-D3(BJ)": -1.9, "r²SCAN-D4": -1.49, "B2GP-PLYP-D3(BJ)": -1.68, "CCSD(T)": -1.92}], "agreement": {"margin": 0.05, "all methods": {"on_each_member's_sign": {"agree": 2, "disagree": 0, "too_close_to_tell": 1}, "on_each_pair's_order": {"agree": 3, "disagree": 0}}, "PBE0-D3(BJ) against ωB97M-V": {"on_each_member's_sign": {"agree": 3, "disagree": 0}, "on_each_pair's_order": {"agree": 3, "disagree": 0}, "mean_difference": 0.223, "mean_absolute_difference_as_percent_of_the_mean_size": 17.4, "mean_absolute_difference_in_changes_between_members_as_percent_of_their_mean_size": 11.9}, "r²SCAN-D4 against ωB97M-V": {"on_each_member's_sign": {"agree": 2, "disagree": 0, "too_close_to_tell": 1}, "on_each_pair's_order": {"agree": 3, "disagree": 0}, "mean_difference": 0.507, "mean_absolute_difference_as_percent_of_the_mean_size": 39.5, "mean_absolute_difference_in_changes_between_members_as_percent_of_their_mean_size": 25.4}, "B2GP-PLYP-D3(BJ) against ωB97M-V": {"on_each_member's_sign": {"agree": 3, "disagree": 0}, "on_each_pair's_order": {"agree": 3, "disagree": 0}, "mean_difference": 0.32, "mean_absolute_difference_as_percent_of_the_mean_size": 24.9, "mean_absolute_difference_in_changes_between_members_as_percent_of_their_mean_size": 23.8}, "CCSD(T) against ωB97M-V": {"on_each_member's_sign": {"agree": 3, "disagree": 0}, "on_each_pair's_order": {"agree": 3, "disagree": 0}, "mean_difference": 0.18, "mean_absolute_difference_as_percent_of_the_mean_size": 14.0, "mean_absolute_difference_in_changes_between_members_as_percent_of_their_mean_size": 16.6}}}, {"quantity": "the threshold at 0 K of dissociative ionisation, in eV", "methods_and_checks": ["A threshold is the least energy that an electron has to bring for the parts at rest, with no barrier or resonance calculated, and a negative one means that the step gives out energy. Single points in PySCF, in a triple-zeta basis with diffuse functions (quadruple zeta for CCSD(T)), on ωB97X-D3(BJ) structures, with a shared spin–orbit shift and, unless the value is vertical, zero-point energy. A member may never have been made. Each ion has the lowest form that any start reached. Other isomers weren't searched for, and may lie lower. The check that follows covers only the members that are marked as within it. On 16 measured thresholds of dissociative ionisation (of halomethanes, three hydrides and three carbonyls), ωB97M-V is off by a mean of 0.25 eV (2.1%), which passes the limit of 3% that was set beforehand, as do its trends."], "members": [{"member": "e⁻ + MoF3Cl → MoF3⁺ + Cl + 2 e⁻", "ωB97M-V": 12.8, "PBE0-D3(BJ)": 12.85, "r²SCAN-D4": 12.84, "B2GP-PLYP-D3(BJ)": 12.8, "CCSD(T)": 12.77}, {"member": "e⁻ + MoF3Cl2 → MoF3Cl⁺ + Cl + 2 e⁻", "ωB97M-V": 11.73, "PBE0-D3(BJ)": 11.74, "r²SCAN-D4": 11.81, "B2GP-PLYP-D3(BJ)": 11.73, "CCSD(T)": 11.76}, {"member": "e⁻ + MoF3Cl3 → MoF3Cl2⁺ + Cl + 2 e⁻", "ωB97M-V": 11.08, "PBE0-D3(BJ)": 11.17, "r²SCAN-D4": 11.29, "B2GP-PLYP-D3(BJ)": 11.19, "CCSD(T)": 11.15}], "agreement": {"margin": 0.05, "all methods": {"on_each_member's_sign": {"agree": 3, "disagree": 0}, "on_each_pair's_order": {"agree": 3, "disagree": 0}}, "PBE0-D3(BJ) against ωB97M-V": {"on_each_member's_sign": {"agree": 3, "disagree": 0}, "on_each_pair's_order": {"agree": 3, "disagree": 0}, "mean_difference": 0.05, "mean_absolute_difference_as_percent_of_the_mean_size": 0.4, "mean_absolute_difference_in_changes_between_members_as_percent_of_their_mean_size": 4.7}, "r²SCAN-D4 against ωB97M-V": {"on_each_member's_sign": {"agree": 3, "disagree": 0}, "on_each_pair's_order": {"agree": 3, "disagree": 0}, "mean_difference": 0.11, "mean_absolute_difference_as_percent_of_the_mean_size": 0.9, "mean_absolute_difference_in_changes_between_members_as_percent_of_their_mean_size": 9.9}, "B2GP-PLYP-D3(BJ) against ωB97M-V": {"on_each_member's_sign": {"agree": 3, "disagree": 0}, "on_each_pair's_order": {"agree": 3, "disagree": 0}, "mean_difference": 0.0367, "mean_absolute_difference_as_percent_of_the_mean_size": 0.3, "mean_absolute_difference_in_changes_between_members_as_percent_of_their_mean_size": 6.4}, "CCSD(T) against ωB97M-V": {"on_each_member's_sign": {"agree": 3, "disagree": 0}, "on_each_pair's_order": {"agree": 3, "disagree": 0}, "mean_difference": 0.0233, "mean_absolute_difference_as_percent_of_the_mean_size": 0.4, "mean_absolute_difference_in_changes_between_members_as_percent_of_their_mean_size": 5.8}}}, {"quantity": "the threshold at 0 K of dissociative attachment, with the electron on what remains, in eV", "methods_and_checks": ["A threshold is the least energy that an electron has to bring for the parts at rest, with no barrier or resonance calculated, and a negative one means that the step gives out energy. Single points in PySCF, in a triple-zeta basis with diffuse functions (quadruple zeta for CCSD(T)), on ωB97X-D3(BJ) structures, with a shared spin–orbit shift and, unless the value is vertical, zero-point energy. A member may never have been made. Each ion has the lowest form that any start reached. Other isomers weren't searched for, and may lie lower. Thresholds of attachment aren't checked against measurements."], "members": [{"member": "e⁻ + MoF3Cl → MoF3⁻ + Cl", "note": "The triplet of MoF3⁻ lies too close to its quintet to be sure of its spin.", "ωB97M-V": 2.06, "PBE0-D3(BJ)": 2.12, "r²SCAN-D4": 2.35, "B2GP-PLYP-D3(BJ)": 2.08, "CCSD(T)": 1.94}, {"member": "e⁻ + MoF3Cl2 → MoF3Cl⁻ + Cl", "note": "CCSD(T) is unsure, since its triples move it by 0.74 eV for this value.", "ωB97M-V": -0.19, "PBE0-D3(BJ)": 0.08, "r²SCAN-D4": 0.53, "B2GP-PLYP-D3(BJ)": 0.08, "CCSD(T)": -0.13}, {"member": "e⁻ + MoF3Cl3 → MoF3Cl2⁻ + Cl", "note": "ωB97M-V is 0.36 eV from CCSD(T) for this value, so the main value is unsure. CCSD(T) is unsure, since its triples move it by 1.22 eV for this value.", "ωB97M-V": -2.47, "PBE0-D3(BJ)": -1.95, "r²SCAN-D4": -1.22, "B2GP-PLYP-D3(BJ)": -1.74, "CCSD(T)": -2.11}], "agreement": {"margin": 0.05, "all methods": {"on_each_member's_sign": {"agree": 2, "disagree": 1}, "on_each_pair's_order": {"agree": 3, "disagree": 0}}, "PBE0-D3(BJ) against ωB97M-V": {"on_each_member's_sign": {"agree": 2, "disagree": 1}, "on_each_pair's_order": {"agree": 3, "disagree": 0}, "mean_difference": 0.283, "mean_absolute_difference_as_percent_of_the_mean_size": 18.0, "mean_absolute_difference_in_changes_between_members_as_percent_of_their_mean_size": 10.2}, "r²SCAN-D4 against ωB97M-V": {"on_each_member's_sign": {"agree": 2, "disagree": 1}, "on_each_pair's_order": {"agree": 3, "disagree": 0}, "mean_difference": 0.753, "mean_absolute_difference_as_percent_of_the_mean_size": 47.9, "mean_absolute_difference_in_changes_between_members_as_percent_of_their_mean_size": 21.2}, "B2GP-PLYP-D3(BJ) against ωB97M-V": {"on_each_member's_sign": {"agree": 2, "disagree": 1}, "on_each_pair's_order": {"agree": 3, "disagree": 0}, "mean_difference": 0.34, "mean_absolute_difference_as_percent_of_the_mean_size": 21.6, "mean_absolute_difference_in_changes_between_members_as_percent_of_their_mean_size": 15.7}, "CCSD(T) against ωB97M-V": {"on_each_member's_sign": {"agree": 3, "disagree": 0}, "on_each_pair's_order": {"agree": 3, "disagree": 0}, "mean_difference": 0.1, "mean_absolute_difference_as_percent_of_the_mean_size": 11.4, "mean_absolute_difference_in_changes_between_members_as_percent_of_their_mean_size": 10.6}}}]}